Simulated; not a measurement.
{"formula": "Pt3Au5", "space_group": "P2/m", "property": "Bader charges", "method": {"name": "r²SCAN, with Bader's analysis of the density", "program": "our DFT code", "known_error": "In our tests on over 100 crystals, our DFT code's and VASP's mean charges of an element differed by 0.01 e in the median, and by about 0.3 e at most, in perchlorates, where our DFT code's match a calculation with all the electrons."}, "notes": ["A Bader charge is not an oxidation state: in a salt it's usually smaller, and in an alloy it also counts how the atoms share the space.", "Our own script averages the atoms' charges, and gives any maximum of the density on a bond between two like atoms of a non-metal or metalloid to those atoms.", "Electrons between the atoms, as in an electride, count as an atom's unless the density has a maximum there.", "The values leave out spin–orbit coupling."], "values": {"mean_charges_e": {"Pt": -0.08, "Au": 0.05}, "mean_basin_volumes_Å3": {"Pt": 17.0, "Au": 16.6}}, "structure": {"cell": {"a": 2.815, "b": 9.779, "c": 4.874, "beta": 90}, "sites": [["Pt", "1a", 0, 0, 0], ["Pt", "1b", 0, 0.5, 0], ["Pt", "1g", 0.5, 0, 0.5], ["Au", "1h", 0.5, 0.5, 0.5], ["Au", "4o", 0.249, 0.2483, 0.7511]], "relaxed_in": "r²SCAN", "starting_structure": "a calculated one from the Alexandria database"}, "ground_state": {"method": "r²SCAN", "program": "our DFT code", "energy_above_hull_meV_per_atom": 38, "magnetic_order": "none"}, "run_times": {"this_property": ["Our DFT code, r²SCAN single point with Bader charges (8 atoms, 640 k-points): 8 s on 16 vCPUs (AMD EPYC)."]}}